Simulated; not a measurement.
{"formula": "LiTlMoBr6", "space_group": "P-3", "property": "magnetic ground state among collinear orders", "method": {"name": "r²SCAN+U+rVV10 (U = 2.7 eV on Mo)", "program": "dft", "known_error": "On oxides and halides with a U in our tests, it told rightly whether a magnet has a net moment or is an antiferromagnet in 158 of 184, missed measured ordered moments by 0.3 μB on average, and gave an order to 10 of 11 that really have none. Its competing phases and elements may have used any of our builds. Put on one zero, their energies agreed within 0.13 meV per atom in nine of ten, but about one magnetic run in fifty ended in another state."}, "notes": ["The moments are spins alone, and a site's is that within a sphere whose radius is about 0.4 of its atom's shortest bond. That holds only a third to three quarters of a 4d or 5d ion's spin.", "The values with spin–orbit coupling rest on a further run, with no atom moved and the spins started along c. All the others leave it out."], "caution": "Some of these results are doubtful; see the notes after them.", "structure": {"cell": {"a": 6.848, "c": 12.887}, "sites": [["Li", "2d", "1/3", "2/3", 0.2501], ["Tl", "1a", 0, 0, 0], ["Tl", "1b", 0, 0, 0.5], ["Mo", "2d", "1/3", "2/3", 0.7359], ["Br", "6g", 0.0059, 0.3469, 0.6191], ["Br", "6g", 0.0092, 0.6262, 0.8509]], "relaxed_in": "r²SCAN+U+rVV10 (U = 2.7 eV on Mo)", "starting_structure": "a calculated one from the Alexandria database"}, "values": {"magnetic_order": "antiferromagnetic", "kind_of_order_is_decided_in_this_method": true, "net_moment_μB_per_formula_unit": 0.0, "site_moments_μB": {"Mo": [2.24, -2.24]}, "with_spin_orbit": {"sizes_of_spin_moments_μB": {"Mo": 2.23}}, "without_it_on_the_same_k_points": {"sizes_of_spin_moments_μB": {"Mo": 2.24}}, "list_of_orders_from_another_structure_or_filling": [{"order": "parallel spins", "energy_meV_per_magnetic_atom": 0}, {"order": "spins opposed in none of the Mo–Mo pairs at 6.83 Å and half at 7.47 Å", "energy_meV_per_magnetic_atom": 32}, {"order": "spins opposed in 2/3 of the Mo–Mo pairs at 6.83 Å and 2/3 at 7.47 Å", "energy_meV_per_magnetic_atom": 37}, {"order": "spins opposed in 2/3 of the Mo–Mo pairs at 6.83 Å and half at 7.47 Å", "energy_meV_per_magnetic_atom": 49}, {"order": "the ground state's order (spins opposed in none of the Mo–Mo pairs at 6.83 Å and all at 7.47 Å)", "energy_meV_per_magnetic_atom": 59}]}, "ground_state": {"method": "r²SCAN+U+rVV10", "program": "dft", "energy_above_hull_meV_per_atom": 60}, "notes_on_the_results": {"notes": ["By their coarse meshes of k-points, the list's energies can be several meV off.", "The runs in the list of orders had another structure, spin state or filling of the orbitals than the ground state, so their energies don't measure the coupling of its spins.", "The crystal's relaxation began in space group P-31c with 18 atoms in the primitive cell, and didn't keep that symmetry.", "Spins are parallel out to 6.85 Å, and opposed in all of the Mo–Mo pairs at 7.25 Å and in all at 7.87 Å. The spins form alternating (001) layers, 6.1 to 6.8 Å apart. With its spins parallel, the net moment is 3.00 μB per formula unit, which counts the spin outside the spheres too.", "No state is clearly lower than this one, of those found from 12 collinear starts. The list's distances and energies, per Mo, are from rougher runs with fewer k-points, on the structure to which parallel spins first relaxed. With the two compared states relaxed and with the full k-points, this state lies 3.0 meV per Mo below parallel spins. The list leaves out further states, from +57 up.", "This order ends lower than in the list, after a relaxation that strains the crystal by up to 1.6% and shifts atoms by up to 0.24 Å.", "Parallel spins gain 51 meV per Mo by a distortion that changes the crystal's symmetry, to which an opposed order led, and the comparison allows for that.", "A run that starts from free atoms' orbitals, with high parallel spins, ends instead in a metal. That lies 14 meV per atom above the lowest state that a search of the orbitals finds, with both on a starting guess that a learned potential had relaxed and DFT hadn't.", "The gap in r²SCAN+U+rVV10 may be too narrow, but a U on Mo or W can also open a gap in a crystal that is really a metal."]}}